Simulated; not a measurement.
{"material": "amorphous SiO₂/largely crystalline HfO₂ with an oxide layer of C, at 3.6×10¹⁴ cations/cm²", "family": "thinner and thicker dipole layers between amorphous silica and largely crystalline hafnia", "design": {"dopant": "C", "codopant": null, "share": 50, "cations": 4}, "added_cations_1e14_per_cm2": {"C": 3.63}, "method": "Learned potentials made this structure. NEP89 quenched the two films, and PET-MAD relaxed them, and then, with every mass set to 25 u, melted the middle of the stack at 5000 K, held it at 3200 K for 4.5 ps, cooled it to 1400 K in 9 ps and then to 100 K, and relaxed it. r²SCAN at 500 eV (PAW, Γ point, dipole correction) then relaxed it for up to 12 steps, towards 0.12 eV/Å. Atoms tagged 0 stayed where the potentials put them, and those tagged 2 moved as one body. The undoped stacks' and crystalline oxides' values were calculated beforehand in the DFT code, with the same PAW files. A threshold shift is the vacuum step of a blank, which is the same stack with a layer of HfO₂, less this stack's. In trials with C alone, at eight cations a cell, no chain of bonds joined the silica to the hafnia in 12 of 16 cells. The shift of such a cell is that of two separate faces with the oxide between them, and not of a bonded gate stack. About half of the carbon was free CO₂. The blank's layer has as many cations as this one. What HSE06 adds to the blank is taken from a blank with eight. No cell was tested for whether bonds still join the silica to the hafnia.", "check_against_measurements": "At this dose the method failed its check. With La, Al and Y, mean shifts from the blank were 0.165 V off, where predicting no shift gives 0.166, though the three came out in the measured order. From the stack with no layer, which wasn't the check's zero, they were 0.05 V off. The measured values were interpolated or scaled from other doses, and the other elements and quantities are unchecked at this one. No measured shift was compared for C.", "limits": "There is no silicon channel, gate metal or fixed charge, and the layer was put at the interface by hand. The potentials have no explicit long-range electrostatics. PET-MAD's energies favour large dipoles more than r²SCAN's do, so it probably exaggerates differences between layers. The slab's free faces can set its gap. The melt's height is fixed by an assumed volume for each oxide, which the added thickness mostly repeats.", "note": "This is one small glass. Its step scatters from glass to glass by 0.6 to 1.2 V, depending on the layer, so only the mean of many is a prediction. A state's shares are as the DFT code divides it among the atoms, and another division would give other shares.", "zero_of_the_shifts": "The blank only adds HfO₂ to HfO₂, which should shift nothing, yet its vacuum step lies 0.21 ± 0.05 V from that of the stack with no layer, for an unknown cause. So the zero of these shifts is unsure by about that much, and those from the blank were mostly more negative than the measured ones.", "r2SCAN": {"vacuum_step_hafnia_less_silica_eV": -0.7, "slab_gap_eV": 4.458, "highest_filled_state_shares": {"O": 0.96, "Si": 0.0, "Hf": 0.04, "C": 0.0}, "lowest_empty_state_shares": {"O": 0.39, "Si": 0.0, "Hf": 0.61, "C": 0.0}, "threshold_shift_V": -1.776, "largest_force_left_eV_per_angstrom": 0.413, "dopants": {"C": {"effective_coordination_number": 2.24, "oxygen_bond_angstrom": 1.192, "share_of_its_oxygens_on_Si": 0.0, "share_of_its_oxygens_on_Hf": 0.44}}, "Si_O_Si_bridges": 48, "oxygens_on_one_Si": 0, "O_O_bonds": 0}, "structure_from_the_learned_potentials": {"cell_angstrom": [10.5, 10.5, 29.0], "elements": "O O O O O O Si Si Si O O O Si O Si Si Si Si O O O O O Si O O O Si O O Si O O O Si O O O Si O O Si O O O O O Si Si O Si O O O O O Si O O Si O Si O Si Si Si O O Si O O O O Hf Hf O Hf Hf O O Hf O O O Hf O O O O O O O Hf O Hf O O O O O Hf Hf O O O Hf Hf Hf O Hf O Hf O O O Hf O Hf O O O O O Hf O O O O O Hf O O Hf O Hf O O O Hf O O Hf Hf O O O O O C O O C O C O C", "tags": "110011000000110100011000011101011011011011000001000010111000010101010111122221121222212121222121212221222112111121121212212111122212111111112212111111111111", "positions_angstrom": [[0.785, 5.304, 12.477], [2.999, 5.467, 10.93], [2.245, 6.961, 6.243], [9.739, 0.756, 5.457], [1.106, 1.122, 11.475], [7.366, 10.176, 10.221], [4.377, 3.445, 7.025], [8.325, 4.834, 6.805], [2.793, 5.748, 7.172], [3.972, 4.904, 6.392], [1.731, 2.239, 9.095], [9.006, 8.667, 5.784], [5.017, 0.146, 12.382], [4.071, 9.419, 12.876], [6.05, 4.673, 9.033], [7.842, 0.288, 11.663], [5.438, 9.182, 6.861], [8.047, 7.608, 6.582], [8.058, 1.578, 7.228], [3.054, 2.858, 11.262], [3.588, 7.95, 10.735], [2.16, 9.079, 7.994], [0.265, 2.458, 7.033], [9.608, 6.411, 8.816], [4.755, 3.789, 8.585], [7.11, 3.933, 10.002], [2.788, 7.003, 13.004], [0.441, 10.152, 11.519], [3.973, 8.956, 6.186], [8.62, 4.297, 12.106], [6.451, 1.424, 7.105], [7.788, 1.915, 11.621], [3.384, 4.327, 13.292], [10.213, 9.863, 7.664], [10.075, 4.77, 11.457], [0.347, 3.506, 10.803], [1.187, 9.284, 5.586], [5.426, 5.973, 9.84], [4.21, 3.077, 12.392], [9.506, 5.06, 7.918], [9.671, 5.931, 10.377], [2.415, 5.521, 12.453], [5.422, 9.258, 8.504], [1.712, 4.614, 7.644], [3.032, 2.526, 6.911], [6.487, 8.022, 6.455], [5.645, 2.652, 6.393], [3.869, 6.504, 9.998], [9.346, 2.083, 6.367], [3.34, 6.514, 8.484], [2.411, 8.58, 6.458], [6.914, 4.845, 7.652], [6.616, 10.388, 12.699], [8.411, 7.38, 8.19], [0.389, 9.528, 10.055], [9.365, 10.27, 12.038], [1.578, 2.446, 10.678], [0.404, 7.352, 8.587], [8.251, 6.157, 5.868], [1.647, 2.975, 7.666], [6.047, 0.08, 6.302], [2.973, 8.419, 12.204], [5.942, 1.275, 8.638], [7.302, 3.454, 11.528], [10.173, 9.781, 6.043], [5.894, 10.429, 9.531], [8.738, 3.546, 5.884], [4.864, 0.205, 10.755], [0.667, 8.96, 8.608], [5.744, 3.638, 12.129], [1.504, 9.159, 12.276], [4.476, 1.58, 12.994], [7.664, 10.156, 17.712], [2.048, 4.328, 22.011], [9.045, 4.321, 22.017], [0.296, 0.186, 21.719], [0.302, 6.911, 23.112], [7.122, 6.014, 19.549], [3.71, 4.855, 17.804], [7.3, 5.436, 21.732], [9.12, 8.89, 18.053], [7.3, 0.187, 21.726], [5.551, 5.767, 23.543], [0.281, 2.908, 21.528], [3.798, 1.658, 23.112], [0.295, 4.694, 18.008], [2.046, 0.518, 23.529], [10.193, 1.758, 14.694], [5.545, 2.956, 23.496], [9.035, 1.902, 19.762], [2.057, 8.211, 23.475], [3.816, 8.16, 21.524], [0.293, 1.659, 23.111], [0.175, 2.254, 17.959], [3.806, 6.913, 23.112], [5.304, 3.784, 15.922], [9.052, 8.208, 23.489], [9.1, 9.864, 19.873], [2.052, 5.771, 23.535], [2.04, 2.958, 23.478], [5.552, 9.573, 22.008], [0.439, 6.016, 19.434], [9.048, 0.513, 23.537], [3.801, 0.187, 21.717], [5.556, 8.209, 23.487], [5.609, 3.564, 17.863], [7.393, 0.648, 19.356], [5.551, 4.322, 22.02], [5.355, 0.244, 15.693], [3.728, 0.587, 19.394], [1.947, 9.85, 19.924], [3.546, 4.598, 15.656], [5.543, 0.513, 23.535], [7.147, 2.299, 18.197], [2.044, 4.653, 19.898], [7.296, 1.659, 23.119], [5.493, 4.488, 19.868], [9.047, 9.572, 22.01], [3.066, 0.432, 15.387], [9.055, 5.766, 23.541], [3.806, 2.908, 21.531], [0.177, 7.51, 18.16], [3.804, 5.435, 21.727], [1.922, 8.76, 18.08], [5.588, 10.476, 19.938], [2.043, 1.83, 19.58], [2.316, 7.121, 19.248], [9.039, 2.956, 23.495], [7.294, 2.906, 21.534], [2.05, 9.577, 22.004], [8.68, 6.431, 14.391], [0.298, 5.434, 21.726], [3.883, 5.926, 19.542], [0.348, 10.074, 17.862], [0.298, 0.844, 19.476], [9.088, 4.844, 19.926], [1.827, 5.971, 15.352], [8.24, 7.373, 18.835], [1.959, 3.32, 18.171], [5.443, 7.032, 19.3], [0.296, 8.158, 21.526], [7.304, 6.913, 23.118], [9.002, 3.434, 18.401], [7.306, 8.157, 21.529], [9.066, 8.239, 15.782], [4.178, 2.228, 18.316], [2.294, 3.253, 16.224], [3.56, 9.856, 17.924], [9.622, 2.486, 15.372], [9.007, 3.239, 16.023], [7.359, 4.805, 17.965], [4.204, 0.324, 15.572], [2.108, 8.062, 16.122], [2.577, 6.948, 15.719], [3.848, 6.708, 15.736], [8.883, 7.318, 15.089]]}, "structure_after_r2SCAN": {"cell_angstrom": [10.5, 10.5, 29.0], "elements": "O O O O O O Si Si Si O O O Si O Si Si Si Si O O O O O Si O O O Si O O Si O O O Si O O O Si O O Si O O O O O Si Si O Si O O O O O Si O O Si O Si O Si Si Si O O Si O O O O Hf Hf O Hf Hf O O Hf O O O Hf O O O O O O O Hf O Hf O O O O O Hf Hf O O O Hf Hf Hf O Hf O Hf O O O Hf O Hf O O O O O Hf O O O O O Hf O O Hf O Hf O O O Hf O O Hf Hf O O O O O C O O C O C O C", "tags": "110011000000110100011000011101011011011011000001000010111000010101010111122221121222212121222121212221222112111121121212212111122212111111112212111111111111", "positions_angstrom": [[0.778, 5.335, 12.404], [3.019, 5.466, 10.996], [2.245, 6.961, 6.243], [9.739, 0.756, 5.457], [1.117, 1.112, 11.471], [7.378, 10.164, 10.204], [4.377, 3.445, 7.025], [8.325, 4.834, 6.805], [2.793, 5.748, 7.172], [3.972, 4.904, 6.392], [1.731, 2.239, 9.095], [9.006, 8.667, 5.784], [5.042, 0.138, 12.379], [4.112, 9.398, 12.856], [6.05, 4.673, 9.033], [7.862, 0.276, 11.646], [5.438, 9.182, 6.861], [8.047, 7.608, 6.582], [8.058, 1.578, 7.228], [3.079, 2.821, 11.235], [3.591, 7.945, 10.716], [2.16, 9.079, 7.994], [0.265, 2.458, 7.033], [9.608, 6.411, 8.816], [4.755, 3.789, 8.585], [7.106, 3.912, 9.984], [2.863, 7.014, 13.016], [0.459, 10.142, 11.521], [3.973, 8.956, 6.186], [8.627, 4.287, 12.071], [6.451, 1.424, 7.105], [7.809, 1.902, 11.588], [3.37, 4.249, 13.285], [10.213, 9.863, 7.664], [10.084, 4.761, 11.43], [0.354, 3.487, 10.794], [1.187, 9.284, 5.586], [5.421, 5.965, 9.84], [4.218, 3.054, 12.381], [9.506, 5.06, 7.918], [9.649, 5.922, 10.36], [2.408, 5.52, 12.543], [5.422, 9.258, 8.504], [1.712, 4.614, 7.644], [3.032, 2.526, 6.911], [6.487, 8.022, 6.455], [5.645, 2.652, 6.393], [3.854, 6.48, 10.017], [9.346, 2.083, 6.367], [3.34, 6.514, 8.484], [2.411, 8.58, 6.458], [6.914, 4.845, 7.652], [6.64, 10.392, 12.69], [8.411, 7.38, 8.19], [0.399, 9.535, 10.048], [9.377, 10.256, 12.015], [1.592, 2.436, 10.68], [0.404, 7.352, 8.587], [8.251, 6.157, 5.868], [1.647, 2.975, 7.666], [6.047, 0.08, 6.302], [2.999, 8.411, 12.192], [5.942, 1.275, 8.638], [7.313, 3.438, 11.511], [10.173, 9.781, 6.043], [5.906, 10.427, 9.529], [8.738, 3.546, 5.884], [4.885, 0.203, 10.753], [0.667, 8.96, 8.608], [5.758, 3.606, 12.118], [1.534, 9.147, 12.251], [4.477, 1.556, 12.99], [7.209, 9.287, 17.685], [1.602, 3.624, 21.901], [8.599, 3.618, 21.908], [-0.15, -0.518, 21.61], [-0.145, 6.207, 23.003], [6.76, 5.312, 19.5], [3.361, 4.313, 17.777], [6.853, 4.733, 21.623], [8.715, 8.089, 18.104], [6.853, -0.516, 21.617], [5.104, 5.064, 23.434], [-0.166, 2.204, 21.419], [3.351, 0.954, 23.002], [-0.21, 4.056, 17.908], [1.6, -0.186, 23.42], [10.069, 1.348, 14.526], [5.099, 2.252, 23.387], [8.582, 1.161, 19.614], [1.61, 7.507, 23.366], [3.369, 7.456, 21.414], [-0.154, 0.956, 23.002], [-0.2, 1.601, 17.888], [3.36, 6.209, 23.002], [4.89, 3.312, 15.852], [8.606, 7.505, 23.38], [8.65, 9.159, 19.812], [1.606, 5.068, 23.426], [1.593, 2.254, 23.369], [5.105, 8.869, 21.898], [-0.108, 5.446, 19.249], [8.602, -0.191, 23.427], [3.354, -0.516, 21.608], [5.11, 7.506, 23.377], [5.178, 2.955, 17.782], [6.931, -0.077, 19.229], [5.105, 3.618, 21.91], [4.756, 0.055, 15.633], [3.268, -0.03, 19.277], [1.521, 9.18, 19.786], [3.166, 4.199, 15.681], [5.096, -0.191, 23.425], [6.665, 1.609, 18.096], [1.619, 4.047, 19.78], [6.849, 0.955, 23.01], [5.103, 3.869, 19.773], [8.601, 8.868, 21.9], [2.493, 0.095, 15.121], [8.608, 5.062, 23.431], [3.359, 2.205, 21.421], [-0.191, 6.814, 17.757], [3.357, 4.731, 21.618], [1.481, 8.147, 17.901], [5.113, 9.806, 19.81], [1.6, 1.189, 19.524], [1.868, 6.513, 19.069], [8.592, 2.252, 23.385], [6.847, 2.202, 21.424], [1.603, 8.873, 21.894], [7.872, 4.937, 14.913], [-0.149, 4.73, 21.617], [3.462, 5.391, 19.499], [-0.185, 9.368, 17.813], [-0.133, 0.179, 19.409], [8.614, 3.983, 19.843], [1.68, 5.607, 14.818], [8.383, 6.461, 19.259], [1.55, 2.722, 18.131], [5.136, 6.39, 19.214], [-0.151, 7.455, 21.417], [6.857, 6.209, 23.009], [8.565, 2.703, 18.29], [6.859, 7.454, 21.419], [7.693, 6.784, 16.306], [3.68, 1.673, 18.228], [1.844, 2.903, 16.159], [3.018, 9.379, 17.698], [9.358, 1.895, 15.249], [8.58, 2.46, 15.926], [6.964, 4.197, 17.848], [3.617, 0.064, 15.406], [1.582, 7.626, 15.829], [2.205, 6.572, 15.528], [3.385, 6.33, 15.984], [7.789, 5.836, 15.627]]}, "run_times": ["melt and quench of 2 cells with the learned potential PET-MAD, 64 runs (156 atoms): 2,138 to 4,787 s each on 4 vCPUs (AMD EPYC, Intel Xeon).", "r²SCAN relaxation, 121 runs (156 atoms): 128 to 679 s each on 16 vCPUs (AMD EPYC, Intel Xeon).", "HSE06 single point, 3 runs (156 atoms): 426 to 552 s each on 16 vCPUs (AMD EPYC)."]}